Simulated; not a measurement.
{"formula": "ThS2", "space_group": "Pnma", "property": "relaxed structure and ground state", "method": {"name": "BEEF-vdW", "program": "VASP 6.6.1", "in_general": "The crystal is relaxed with density functional theory in VASP, a plane-wave PAW code, using BEEF-vdW, a nonlocal van der Waals functional that was trained on molecules, solids and surfaces, with spin. DFT starts from a learned potential's guess (PET-MAD or PET-OMat) where that lies near the starting structure, and from the starting structure too where the guess goes far. A few collinear magnetic orders are tried wherever a moment survives, and the relaxation keeps the starting symmetry unless such an order lowers it. All this is at 0 K, for perfectly ordered crystals, without zero-point energy, spin–orbit coupling or a Hubbard U. VASP gives the energies, forces and stresses, and our own optimiser moves the atoms and the cell, with the stress corrected for the finite cutoff."}, "notes": ["Thorium has no stable isotope, so this crystal is radioactive."], "structure": {"cell": {"a": 7.309, "b": 4.323, "c": 8.678}, "sites": [["Th", "4c", 0.2507, 0.25, 0.1158], ["S", "4c", 0.3604, 0.25, 0.4285], ["S", "4c", 0.4732, 0.25, 0.8352]], "relaxed_in": "BEEF-vdW", "starting_structure": "a measured one from the Crystallography Open Database", "before_relaxation": {"space_group": "Pnma", "cell": {"a": 7.267, "b": 4.273, "c": 8.615}, "sites": [["Th", "4c", 0.2474, 0.25, 0.1198], ["S", "4c", 0.3597, 0.25, 0.4302], ["S", "4c", 0.4703, 0.25, 0.8338]]}}, "values": {"volume_Å3_per_atom": 22.85, "density_g_per_cm3": 7.17, "formation_energy_eV_per_atom": -2.053, "band_gap_eV": 1.25, "least_direct_gap_eV": 1.25, "magnetic_order": "none"}, "measured": ["Measured at an unlisted temperature: a = 7.267 Å, b = 4.273 Å and c = 8.615 Å (Zeitschrift für Naturforschung A 39, 778, 1984; COD 7222862). The relaxed volume is 2.5% larger. In the measured cell, the relaxed fractional coordinates put every atom within 0.05 Å of its measured place."], "notes_on_the_results": {"notes": ["Relaxed ThS₂: space group Pnma, 12 atoms in the primitive cell, 22.85 Å³ per atom, 7.17 g/cm³", "Neighbours: Th has 9 S at 2.82 to 3.31 Å. S1 has 4 Th (2 at 2.82, 1 at 2.83 and 1 at 2.88 Å). S2 has 5 Th (1 at 2.93, 2 at 2.99 and 2 at 3.31 Å).", "Formation energy: −2.053 eV per atom, from fcc Th (space group Fm-3m) and orthorhombic S₈ (space group Fddd).", "Magnetism: no moments survive from a start with parallel spins.", "Band gap (BEEF-vdW): 1.25 eV, direct, at Γ."]}, "run_times": {"this_calculation": ["VASP, BEEF-vdW single point, 2 runs (12 atoms): 2.0 min (24 k-points, spin-polarised, light settings) and 3.2 min (72 k-points) on 16 vCPUs (AMD EPYC).", "The learned potential PET-OMat, finite-difference Hessian to precondition DFT's relaxation (12 atoms): 6 s on 4 vCPUs (AMD EPYC).", "VASP, BEEF-vdW relaxation (12 atoms, 24 k-points, 5 steps): 5.7 min on 16 vCPUs (AMD EPYC).", "VASP, BEEF-vdW single point with band energies (12 atoms, 32 k-points, bands at 83 k-points): 3.8 min on 16 vCPUs (AMD EPYC).", "Together these used 3.9 vCPU-hours."]}}